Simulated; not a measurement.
{"formula": "La3VO5(OH)3", "space_group": "P2_1/m", "property": "a calculation that gave no result", "of": {"calculation": "Bader's analysis"}, "method": {"name": "Bader's analysis, for the crystal as relaxed in r²SCAN+U (U = 1 eV on V)", "program": "dft"}, "notes": ["The remaining notes are on the crystal's structure and ground state.", "r²SCAN+U can choose the wrong magnetic order, or give one to a crystal that really has none.", "A U can give moments to a compound with one d electron that really has none, as it does the metal SrVO₃, and VO₂, whose ions really pair."], "caution": "The crystal's structure or ground state is in some doubt; see the notes after the results.", "structure": {"cell": {"a": 5.689, "b": 10.685, "c": 6.405, "beta": 104.53}, "sites": [["La", "2e", 0.2235, 0.25, 0.1993], ["La", "4f", 0.3114, 0.0435, 0.6984], ["V", "2e", 0.8092, 0.25, 0.5284], ["O", "2e", 0.4624, 0.25, 0.9118], ["O", "2e", 0.9457, 0.25, 0.7975], ["O", "4f", 0.0112, 0.628, 0.5962], ["O", "4f", 0.2651, 0.021, 0.0692], ["O", "4f", 0.4565, 0.6325, 0.5397], ["H", "2e", 0.6329, 0.25, 0.9133], ["H", "4f", 0.155, 0.5412, 0.0989]], "relaxed_in": "r²SCAN+U (U = 1 eV on V)", "starting_structure": "a calculated one from the Materials Project"}, "ground_state": {"method": "r²SCAN+U", "program": "dft", "energy_above_hull_meV_per_atom": 0, "magnetic_order": "ferromagnetic", "kind_of_order_is_decided_in_this_method": false}, "notes_on_the_results": {"notes": ["The DFT code has no result, since this run didn't finish.", "The remaining notes are on the crystal's structure and ground state.", "The magnetic order is undecided, since the lowest states are too close to rank with confidence.", "The gap depends on the order: in r²SCAN+U and on the same k-points, another state, with opposed spins and no net moment, has a gap that is 0.05 eV wider."]}, "run_times": {"this_calculation": ["r²SCAN+U single point with Bader charges, stopped by an error, 3 runs (30 atoms, 120 k-points, spin-polarised): 2.3 to 4.6 min each on 16 vCPUs (AMD EPYC), summing to 9.6 min."]}}